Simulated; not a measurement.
{"formula": "Ag2BeSnSe4", "space_group": "I-42m", "property": "point defect", "of": {"defect": "Be on Sn's site"}, "method": {"name": "r²SCAN+rVV10 supercell at one k-point, searched from several starting structures in PBEsol, corrected for its size, and set against HSE06's band edges", "program": "VASP 6.6.1, with our DFT code for the band edges and the permittivity, and pydefect 0.10.1 for the correction"}, "notes": ["Each charge's spin was chosen at a k-point that splits degenerate levels, and in PBEsol unless another came close there, so a higher one may be the true one. Only the nearest neighbours are listed, so longer bonds may be left out.", "The remaining notes are on the crystal's structure and ground state.", "The ground state's two gaps alone don't show whether spin–orbit coupling has inverted the bands.", "r²SCAN+rVV10 puts Cu's and Ag's filled d levels too high, so such a compound's gap is typically 0.6 to 1.1 eV too narrow, and can close."], "caution": "Some of these results are doubtful; see the notes after them.", "structure": {"cell": {"a": 5.52, "c": 12.643}, "sites": [["Ag", "4d", 0, 0.5, 0.25], ["Be", "2a", 0, 0, 0], ["Sn", "2b", 0, 0, 0.5], ["Se", "8i", 0.2254, 0.2254, 0.1116]], "relaxed_in": "r²SCAN+rVV10", "starting_structure": "a calculated one, made by putting other elements into a structure from the Materials Project or the Crystallography Open Database and relaxing it with the learned potential PET-OMat"}, "values": {"host_band_gap_eV": 0.72, "stable_charges": [0, -1], "further_charges_may_be_stable": true, "transition_levels": [{"charges": "0/-1", "above_valence_band_eV": null, "below_conduction_band_eV": null}], "formation_energy_with_fermi_level_at_valence_band_top_eV": {"0": 1.02, "-1": null, "-2": 2.05}, "formation_energy_with_fermi_level_in_mid_gap_eV": null, "growth_for_these_energies": {"favours_the_defect": "most", "chemical_potentials_from_elements_at_0_K_eV": {"Be": -1.84, "Sn": -1.24}, "in_equilibrium_with": ["the phases into which the crystal would decompose, in its place", "solid BeSe from the Materials Project", "solid SnSe₂ from the Materials Project", "solid Ag₈SnSe₆ from the Materials Project", "solid AgSe₂ (structure by analogy)"]}, "opposite_growth": {"chemical_potentials_from_elements_at_0_K_eV": {"Be": -1.7, "Sn": -0.95}, "in_equilibrium_with": ["the phases into which the crystal would decompose, in its place", "solid BeSe from the Materials Project", "solid SnSe₂ from the Materials Project", "solid Ag₈SnSe₆ from the Materials Project", "solid AgSnSe₂ from the Materials Project"], "adds_to_formation_energy_eV": 0.14}, "unpaired_electrons": {"0": 2, "-1": 1}}, "ground_state": {"method": "r²SCAN+rVV10", "program": "our DFT code", "energy_above_hull_meV_per_atom": 54, "magnetic_order": "none"}, "notes_on_the_results": {"notes": ["Charges from +2 to −2 were calculated, in a supercell of 48 atoms whose images lie 10.8 Å apart. There, at one mean-value k-point, away from Γ, VASP relaxed 15 defect structures with PBEsol, and then, with r²SCAN+rVV10, the best at each charge that the defect held. A relaxation stops, often at its first step in the second functional, once it is predicted to gain under 4 meV more in the first or 8 meV in the second, and that gain is counted. One that runs out of steps may have up to 50 meV left. The size correction (after Kumagai and Oba) uses a static permittivity of 9.5 to 12.0 by axis, from our DFT code's perturbation theory with r²SCAN. That functional gives this crystal a direct gap of only 0.19 eV, so the permittivity is a rough one, from a coarse k-mesh that avoids the points of high symmetry.", "Aligned by the mean electrostatic potential, HSE06's valence-band top lies 0.35 eV below r²SCAN+rVV10's, and its conduction-band bottom 0.22 eV above r²SCAN+rVV10's, whose gap is 0.15 eV with the supercell's settings. These values leave out spin–orbit coupling, which narrows the ground state's gap by 0.06 eV. Unless it is said below, a deep level stays put while those edges move, so its depth changes by that edge's shift.", "At a charge of 0 the hole has a wide orbital made of the band's own states, so that hole's energy is counted from the valence-band top, and moves with it from r²SCAN to HSE06. It isn't clear whether one of its orbitals shifts with a band edge from r²SCAN to HSE06, which leaves its acceptor level (between 0.15 and 0.50 eV above the valence-band top) unsettled.", "At a charge of −1, with one unpaired electron and 46% of the atoms' spin on seven Se, it has 4 Se at 2.26 Å, where Sn had 4 Se at 2.57 Å. At a charge of 0, with two unpaired electrons, it has 4 Se at 2.27 Å, where Sn had 4 Se at 2.57 Å.", "These energies put the crystal 54 meV per atom above its competing phases of other formulas, so it is taken as level with them, which narrows the chemical potentials' range or fixes them.", "Not every starting structure settled in the search for a distortion that traps a hole at a charge of −2, so a lower state at a charge of −1 may have been missed.", "The closed shell at a charge of −2 didn't come out stable, but may be, since in r²SCAN the size correction and the valence-band top's move to HSE06's come to over two thirds of its level's height.", "These numbers aren't settled, and are only for information. With the Fermi level at the valence-band top, the formation energy came out at 1.15 eV at a charge of +1 and 1.17 eV at −1. Counted from the valence-band top, the runs put the level (0/−1) at 0.14 eV. In mid-gap the formation energy came out at 0.80 eV.", "With the Fermi level at the valence-band top, the formation energy is 1.92 eV at a charge of +2. By these runs that charge is never stable, and in a larger cell the defect may not keep it.", "No growth is in equilibrium with so unstable a crystal. Its own atoms' chemical potentials are on average 0.05 eV higher than those that are used, and one element's may be many times that, which would shift the formation energies, but not the levels."], "on_the_method": {"known_error": "This sort of defect wasn't checked systematically, but donors' levels deeper than 0.1 eV were 0.4 eV from measured ones on average, and anion vacancies' 0.6 eV; formation energies were 0.5 eV off for Schottky and Frenkel pairs, nearly all in halides, and a like calculation of neutral oxygen vacancies was 0.8 eV off."}}, "run_times": {"this_property": ["Our DFT code, r²SCAN single point, 2 runs (8 atoms): 7 s (75 k-points) and 14 s (200 k-points) on 4 vCPUs (AMD EPYC).", "Our DFT code, r²SCAN single point with band energies, 3 runs (8 atoms, 147 k-points): from 9 s (bands at 3 k-points) to 18 s (bands at 70 k-points) on 4 vCPUs (AMD EPYC), summing to 37 s.", "Our DFT code, HSE06 single point with band energies, 2 runs (8 atoms, 75 k-points): 51 s (bands at 1 k-point) and 80 s (bands at 3 k-points) on 16 vCPUs (AMD EPYC).", "Our DFT code, HSE06 single point (8 atoms, 75 k-points): 19 s on 16 vCPUs (AMD EPYC).", "Our DFT code, r²SCAN single point with band energies (8 atoms, 147 k-points, bands at 4 k-points): 10 s on 4 vCPUs (Intel Xeon 6975P-C).", "Our DFT code, r²SCAN DFPT permittivity and Born charges with their ground state (8 atoms, 75 k-points): 32 min on 4 vCPUs (Intel Xeon Platinum 8124M).", "Our DFT code, r²SCAN DFPT Γ-point phonons with their ground state (8 atoms, 75 k-points): 54 min on 4 vCPUs (Intel Xeon 6975P-C).", "pydefect, finite-size charge corrections, 16 runs: 2 to 3 s each on 4 vCPUs (AMD EPYC), summing to 34 s.", "Its runs, timed or not, include those on the perfect crystal, and any on an element, but not those behind its hull of competing phases."]}}